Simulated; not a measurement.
{"formula": "Ca2Cu3ZnGe4", "space_group": "P-4m2", "property": "electric field gradients and quadrupole couplings", "method": {"name": "r²SCAN", "program": "dft", "known_error": "In our tests on 74 crystals, 83 quadrupole couplings of various elements lay typically 10% from the measured ones, and within 25% four times in five, though small ones can be far off."}, "notes": ["The gradients are for atoms at rest. Vzz is the tensor's principal value of largest size. A coupling is the size of eQVzz/h, for the isotope's tabulated quadrupole moment Q (Stone, IAEA, INDC(NDS)-0833, 2021). A site's number counts its element's sites in the structure's order."], "caution": "Some of these results are doubtful; see the notes after them.", "structure": {"cell": {"a": 4.099, "c": 10.455}, "sites": [["Ca", "2g", 0, 0.5, 0.2486], ["Cu", "1a", 0, 0, 0], ["Cu", "2g", 0, 0.5, 0.6335], ["Zn", "1b", 0.5, 0.5, 0], ["Ge", "1c", 0.5, 0.5, 0.5], ["Ge", "1d", 0, 0, 0.5], ["Ge", "2g", 0, 0.5, 0.8617]], "relaxed_in": "r²SCAN", "starting_structure": "a calculated one from the Alexandria database"}, "values": {"sites": {"Ca": {"Vzz_1e21_V_per_m2": 1.4, "asymmetry": 0.22, "isotope": "43Ca", "quadrupole_coupling_size_MHz": 1.38, "highest_NQR_line_MHz": 0.295}, "Cu1": {"Vzz_1e21_V_per_m2": -0.58, "asymmetry": 0.0, "Vzz_axis": "along c", "isotope": "63Cu", "quadrupole_coupling_size_MHz": 3.1, "highest_NQR_line_MHz": 1.55}, "Cu2": {"Vzz_1e21_V_per_m2": -2.5, "asymmetry": 0.02, "Vzz_axis": "along c (towards a neighbouring Ge)", "isotope": "63Cu", "quadrupole_coupling_size_MHz": 13.3, "highest_NQR_line_MHz": 6.66}, "Zn": {"Vzz_1e21_V_per_m2": -1.34, "asymmetry": 0.0, "isotope": "67Zn", "quadrupole_coupling_size_MHz": 3.95, "highest_NQR_line_MHz": 1.18}, "Ge1": {"Vzz_1e21_V_per_m2": -11.0, "asymmetry": 0.0, "isotope": "73Ge", "quadrupole_coupling_size_MHz": 52.3, "highest_NQR_line_MHz": 8.72}, "Ge2": {"Vzz_1e21_V_per_m2": -10.5, "asymmetry": 0.0, "isotope": "73Ge", "quadrupole_coupling_size_MHz": 49.6, "highest_NQR_line_MHz": 8.27}, "Ge3": {"Vzz_1e21_V_per_m2": -2.2, "asymmetry": 0.11, "isotope": "73Ge", "quadrupole_coupling_size_MHz": 10.4, "highest_NQR_line_MHz": 1.74}}}, "ground_state": {"method": "r²SCAN", "program": "dft", "energy_above_hull_meV_per_atom": 31, "magnetic_order": "none"}, "notes_on_the_results": {"notes": ["By Löwdin's projections, Cu1's d orbitals hold 9.72 electrons, and dxy + dx²−y² − (dxz + dyz)/2 − dz² is +0.03, with z along the axis of Vzz; Cu2's d orbitals hold 9.69 electrons, and dxy + dx²−y² − (dxz + dyz)/2 − dz² is 0.00, with z along the axis of Vzz. These counts move charge from anions to cations, so they compare only between sites with like neighbours, and to about 0.03 electron. A positive imbalance makes Vzz more positive, but uneven p orbitals, which aren't counted, often outweigh it.", "At Ca, Zn, Ge1, Ge2 and Ge3, a coarser mesh of k-points may change the gradient by up to a quarter, or by 0.04 × 10²¹ V/m² where it is small."]}, "run_times": {"this_property": ["r²SCAN single point with electric field gradients (10 atoms, 2,250 k-points): 40 s on 16 vCPUs (AMD EPYC).", "r²SCAN single point with electric field gradients (10 atoms, 1,024 k-points): 59 s on 4 vCPUs (AMD EPYC).", "r²SCAN single point (10 atoms, 486 k-points): 54 s on 4 vCPUs (AMD EPYC).", "Together these used 18 vCPU-minutes."]}}